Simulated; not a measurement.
{"formula": "LaScNi2P2", "space_group": "P-3m1", "property": "electric field gradients and quadrupole couplings", "method": {"name": "r²SCAN", "program": "our DFT code", "known_error": "In our tests on 74 crystals, 83 quadrupole couplings of various elements lay typically 10% from the measured ones, and within 25% four times in five, though small ones can be far off."}, "notes": ["The gradients are for atoms at rest. Vzz is the tensor's principal value of largest size. A coupling is the size of eQVzz/h, for the isotope's tabulated quadrupole moment Q (Stone, IAEA, INDC(NDS)-0833, 2021).", "The gradient at Ni is less sure than the known error says. In our repeats of gradients over 0.3 × 10²¹ V/m² that passed our other checks, our DFT code's and VASP's sizes differed by over a quarter at 17 of 48 sites of Ni and 12 of 44 of Ir, against 4% of all others."], "caution": "Some of these results are doubtful; see the notes after them.", "values": {"sites": {"La": {"Vzz_1e21_V_per_m2": -7.26, "asymmetry": 0.0, "isotope": "139La", "quadrupole_coupling_size_MHz": 36.1, "highest_NQR_line_MHz": 7.74}, "Sc": {"Vzz_1e21_V_per_m2": -0.37, "asymmetry": 0.0, "Vzz_axis": "along c", "isotope": "45Sc", "quadrupole_coupling_size_MHz": 1.95, "highest_NQR_line_MHz": 0.417}, "Ni": {"Vzz_1e21_V_per_m2": 6.29, "asymmetry": 0.0, "isotope": "61Ni", "quadrupole_coupling_size_MHz": 24.6, "highest_NQR_line_MHz": 12.3}, "P": {"Vzz_1e21_V_per_m2": -0.54, "asymmetry": 0.0}}}, "structure": {"cell": {"a": 3.905, "c": 7.602}, "sites": [["La", "1a", 0, 0, 0], ["Sc", "1b", 0, 0, 0.5], ["Ni", "2d", "1/3", "2/3", 0.2813], ["P", "2d", "1/3", "2/3", 0.7218]], "relaxed_in": "r²SCAN", "starting_structure": "a calculated one from the Alexandria database"}, "ground_state": {"method": "r²SCAN", "program": "our DFT code", "energy_above_hull_meV_per_atom": 22, "magnetic_order": "none"}, "notes_on_the_results": {"notes": ["At La, Ni and P, a coarser mesh of k-points may change the gradient by up to a quarter, or by 0.04 × 10²¹ V/m² where it is small."]}, "run_times": {"this_property": ["Our DFT code, r²SCAN single point with electric field gradients (6 atoms, 4,356 k-points): 13 s on 16 vCPUs (AMD EPYC).", "Our DFT code, r²SCAN single point with electric field gradients (6 atoms, 2,304 k-points): 29 s on 4 vCPUs (AMD EPYC).", "Together these used 5.4 vCPU-minutes."]}}